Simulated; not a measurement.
{"material": "amorphous Ge₁₇Se₈₃", "family": "chalcogenide glasses", "design": {"Ge": 17, "As": 0, "Sb": 0, "Si": 0, "Ga": 0, "chalcogens": {"Se": 100}}, "nominal_atomic_percent": {"Ge": 17, "Se": 83.0}, "method": "A learned potential (a NEP fitted to r²SCAN-D3) cooled 16 melts of about 400 atoms from 1400 K at 0.5 K/ps in LAMMPS. The melts were cooled under 0.1 GPa, which was then released. The densities and neighbours are the potential's, at 300 K, over the 16 that stayed amorphous. The mean coordination counts an atom's neighbours, which lie within 1.18 times the sum of the covalent radii. The neighbours are counted in the same way. The rest are means over small cells, which the potential quenched faster. r²SCAN-D3 in the DFT code relaxed the atoms without spin, in a cell whose volume the potential had set, and HSE06 was run on the result. A gap lies between a cell's highest filled and lowest empty levels at Γ. The gap without tail states leaves about four orbitals per hundred atoms out of each band. The formation energy is from the elements' crystals, with no correction. The quench is many orders of magnitude faster than any real melt's, and the glass has no hydrogen or pores, so a deposited film may be denser or lighter. This composition may crystallise or unmix when it is really melted. In tests r²SCAN-D3 lowered the potential's resting cells by 20 to 75 meV/atom, so the potential's structures are approximate.", "check_against_measurements": {"summary": "This method's density was compared with 44 bulk chalcogenide glasses. It was 5% low on average and 12% low at worst, and a change between any two was off by 4.4% (root mean square). Between like glasses of one series it did no better than keeping the volume of an atom constant. The error follows the composition, for a reason that is unchecked. Ge–As–Se glasses with at most 25% Ge and at least 60% Se were 6 to 10% too light and GeS₂ 12%, while selenides with 33 to 40% Ge were within 2%, glasses with Ga within about 3%, and tellurides 0 to 5% too light. The number density is the same quantity over the known mean mass, so it has the same errors. No deposited film was compared, and nor was any gap, formation energy or coordination number.", "properties": {"density": {"bar": "met", "least_change_taken_as_resolved": "13%"}, "number density": {"bar": "met", "least_change_taken_as_resolved": "13%"}}}, "density_g_per_cm3": {"mean": 4.023, "standard_error": 0.008}, "atoms_per_nm3": {"mean": 31.099, "standard_error": 0.066}, "mean_coordination": {"mean": 2.343, "standard_error": 0.001}, "formation_energy_ev_per_atom": {"mean": -0.06, "standard_error": 0.002}, "r2scan_gap_ev": {"mean": 1.243, "standard_error": 0.06}, "r2scan_gap_without_tail_states_ev": {"mean": 1.696, "standard_error": 0.039}, "hse06_gap_ev": {"mean": 1.844, "standard_error": 0.059}, "hse06_gap_without_tail_states_ev": {"mean": 2.312, "standard_error": 0.042}, "each_glass_density_g_per_cm3": [4.078, 4.024, 4.005, 4.041, 3.959, 3.992, 4.034, 4.047, 4.006, 3.997, 3.981, 4.024, 4.032, 4.034, 4.092, 4.014], "neighbours": {"Ge": {"Ge": {"number": 0.004, "distance_angstrom": 2.815}, "Se": {"number": 4.0, "distance_angstrom": 2.389}}, "Se": {"Ge": {"number": 0.819, "distance_angstrom": 2.389}, "Se": {"number": 1.183, "distance_angstrom": 2.367}}}, "small_cells": {"asked": 6, "relaxed": 6, "with_hse06": 6, "whose_relaxation_ended_early": 0, "with_crystalline_order": 0}, "run_times": ["a learned potential's quench at 0.5 K/ps in LAMMPS, 4 melts to a run, 4 runs (400 atoms): 4,042 to 4,961 s each on 4 vCPUs (AMD EPYC, Intel Xeon).", "a learned potential's quench of 6 small cells in LAMMPS (81 atoms): 242 s on 4 vCPUs (AMD EPYC).", "r²SCAN-D3 relaxation, 6 runs (78 to 82 atoms): 288 to 398 s each on 16 vCPUs (AMD EPYC, Intel Xeon).", "r²SCAN-D3 single point, 6 runs (78 to 82 atoms): 11 to 29 s each on 16 vCPUs (AMD EPYC, Intel Xeon).", "HSE06 single point, 6 runs (78 to 82 atoms): 45 to 91 s each on 16 vCPUs (AMD EPYC, Intel Xeon)."]}